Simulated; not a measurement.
{"formula": "Sc2MgPd2Zn2", "space_group": "C2/m", "property": "Bader charges", "method": {"name": "r²SCAN, with Bader's analysis of the density", "program": "our DFT code", "known_error": "In our tests on over 100 crystals, our DFT code's and VASP's mean charges of an element differed by 0.01 e in the median, and by about 0.3 e at most, in perchlorates, where our DFT code's match a calculation with all the electrons."}, "notes": ["A Bader charge is not an oxidation state: in a salt it's usually smaller, and in an alloy it also counts how the atoms share the space.", "Our own script averages the atoms' charges, and gives any maximum of the density on a bond between two like atoms of a non-metal or metalloid to those atoms.", "Electrons between the atoms, as in an electride, count as an atom's unless the density has a maximum there."], "values": {"mean_charges_e": {"Sc": 1.55, "Mg": 1.51, "Pd": -1.86, "Zn": -0.45}, "mean_basin_volumes_Å3": {"Sc": 12.0, "Mg": 6.2, "Pd": 27.4, "Zn": 18.5}}, "structure": {"cell": {"a": 9.1, "b": 4.292, "c": 6.604, "beta": 108.95}, "sites": [["Sc", "4i", 0.3613, 0, 0.2416], ["Mg", "2a", 0, 0, 0], ["Pd", "4i", 0.3487, 0, 0.7991], ["Zn", "4i", 0.1219, 0, 0.442]], "relaxed_in": "r²SCAN", "starting_structure": "a calculated one from the Alexandria database"}, "ground_state": {"method": "r²SCAN", "program": "our DFT code", "energy_above_hull_meV_per_atom": 39, "magnetic_order": "none"}, "run_times": {"this_property": ["Our DFT code, r²SCAN single point with Bader charges (7 atoms, 810 k-points): 14 s on 16 vCPUs (AMD EPYC)."]}}